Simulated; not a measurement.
{"formula": "Na3Ce2AcS6", "space_group": "C2/m", "property": "altermagnetism and spin splitting", "method": {"name": "r²SCAN+rVV10", "program": "dft", "known_error": "Its classing of a given order agreed with a second analysis for all 137 antiferromagnets in our tests, so it is as sure as the calculated order and structure."}, "notes": ["These values belong to the calculated collinear order, which may well not be the real one, and another order would have others.", "The values leave out spin–orbit coupling.", "The remaining notes are on the crystal's structure and ground state.", "r²SCAN leaves the 4f electron of trivalent Ce at the Fermi level, which can make an insulator a metal. A partly filled 4f shell has several states in r²SCAN, and a calculation can end in one that is up to 0.1 eV per atom above the lowest.", "r²SCAN+rVV10 can choose the wrong magnetic order, or give one to a crystal that really has none."], "caution": "The crystal's structure or ground state is in some doubt; see the notes after the results.", "structure": {"cell": {"a": 7.305, "b": 12.659, "c": 7.005, "beta": 110.35}, "sites": [["Na", "2a", 0, 0, 0], ["Na", "4g", 0, 0.332, 0], ["Ce", "4h", 0, 0.1666, 0.5], ["Ac", "2d", 0, 0.5, 0.5], ["S", "4i", 0.2368, 0, 0.7417], ["S", "8j", 0.2485, 0.1719, 0.2611]], "relaxed_in": "r²SCAN+rVV10", "starting_structure": "a calculated one from the Alexandria database"}, "values": {"is_altermagnet": false, "largest_spin_moment_within_a_sphere_μB": 0.99}, "ground_state": {"method": "r²SCAN+rVV10", "program": "dft", "energy_above_hull_meV_per_atom": 6, "magnetic_order": "antiferromagnetic", "kind_of_order_is_decided_in_this_method": false}, "notes_on_the_results": {"notes": ["In the calculated order, spins are opposed in all of the Ce–Ce pairs at 4.22 Å. The real crystal's pattern can be another.", "It isn't an altermagnet, since an inversion takes one spin's atoms to the other's, which makes the two spins' bands the same at every k-point. None of the orders that were searched is one.", "The remaining notes are on the crystal's structure and ground state.", "The magnetic order is undecided, since the lowest states are too close to rank with confidence.", "The gap depends on the order: in r²SCAN+rVV10 and on the same k-points, another state, with a net moment of 2.0 μB per formula unit, has a gap that is 0.11 eV narrower.", "Beside the open 4f shell of trivalent Ce, the gap in r²SCAN+rVV10 usually opens at the 4f levels, and one of this size was typically a third of HSE06's in our tests."]}}